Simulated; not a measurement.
{"property": "capture of carriers at a defect's level", "host": "wurtzite GaN", "formula": "GaN", "space_group": "P6_3mc", "defect": "Fe on a site of Ga next to P on a site of N", "symbol": "Fe_Ga–P_N", "level": "(0/-1)", "series": ["Capture at the levels of Fe_Ga–P_N in wurtzite GaN", "Capture at the (0/-1) level of Fe_Ga in wurtzite GaN, alone and with a neighbouring defect", "Capture at the (0/-1) level of P_N in wurtzite GaN, alone and with a neighbouring defect"], "method": "Every value is calculated by DFT, and not measured, in our plane-wave PAW DFT code. Each is under its method's name: the screened hybrid HSE06; DD-r²SCAN, which is r²SCAN with a share of 1/ε∞ = 0.184 of unscreened exact exchange; the middle-range hybrid HISS; or plain r²SCAN, whose gap is too narrow. The cell has 156 sites, on r²SCAN's lattice, with one mean-value k-point and smooth cutoffs centred on 480 eV (HSE06 and HISS) and 510 eV (DD-r²SCAN and r²SCAN). Each charge's start came from a search of many sites, shapes and spins in r²SCAN and HSE06, on an earlier build. HSE06 relaxed those starts. To find two states that a downhill path joins, one charge's structure is then given the other charge and relaxed. Each method relaxed both states at those spins, and followed each along the line through the minima, with closed shells kept unpolarised. Lower electronic states were searched for at both minima's structures, and not at the other points. The points take a looser SCF tolerance than the default, which moved a test's energy by under 0.2 meV. Where the carrier leaves its orbital on the defect, the difference of the two curves is extended as a straight line. Levels have Kumagai and Oba's correction (Phys. Rev. B 89, 195205), and count from that method's own band edges. The ions beyond the cell are added, as a second vibration that a point charge displaces, to the relaxation energies, Huang–Rhys factors, light, barriers and cross-sections. Cross-sections follow Alkauskas, Yan and Van de Walle (Phys. Rev. B 90, 075202), on each method's anharmonic curves. All take HSE06's electron–phonon coupling with the bands within 26 meV of the edge, uncorrected for the cell's charge, and a point charge's Sommerfeld factor at HSE06's harmonic mean mass. That analysis is by our own code. There is no spin–orbit coupling, dispersion term, vibrational entropy or narrowing of the gap by vibrations.", "lab_check": {"result": "This kind missed most of the marks that were set before it was compared with measurements. Only its levels passed. The figures are HSE06's, mostly for Si, Ge and GaN, and no gate oxide or silicon nitride was checked.", "levels": "Passed in HSE06 and DD-r²SCAN, and missed in the other two. 55 of 57 were found, and missed by 0.13 eV on average (10% of the gap), and by up to 0.67. DD-r²SCAN's missed by 0.13, HISS's by 0.18 and r²SCAN's by 0.28. Differences within a host missed by 0.14 eV, which is 90% of their mean size, though those over 0.2 eV had the right sign in 93% of pairs. The only three in oxides (Ga₂O₃ and ZnO) were all about 0.4 eV too shallow (34 to 71% of their depth). HSE06's gaps of GaN and AlN are 8% too narrow, and the other hybrids' 5 to 16% too wide. Oxides' gaps may be further off.", "relaxation_energies": "Missed. 20 were too large by 0.17 eV on average (53% of the measured mean), as an offset and not a factor, and the other hybrids' were larger still. In GaN about 0.07 eV of that comes from how the measured ones are defined. Changes within a host were good to 28%, and those over 0.1 eV had the right sign in 96% of pairs. Ten phonon energies were 37% too low, largely as they leave out the ions beyond the cell.", "light": "Missed. All 16 energies were too low, by 0.45 eV on average (17%; DD-r²SCAN's missed by 12% and HISS's by 11%) and by up to 1.3 in ZnO, though changes over 0.2 eV within a host all had the right sign. Ten widths in GaN were within 11% on average, but their order was unreliable.", "cross_sections": "Missed badly. 30 of 44 got a value. The 16 that release under three times their relaxation energy were off by a median factor of 10, and by up to 10⁵. The other 14 were off by a median factor of about 6,000, and by up to 10¹⁰ or more, nearly all too low, as were all 7 at attractive centres.", "barriers": "Missed. The cross-sections' own had a value for only 11, which missed by 0.02 eV on average, or as much as their size. Of the 16 classical barriers on the curves, 8 were under 0.1 eV, and the rest were 0.12 to 2.3 eV. So a high barrier or a small cross-section here doesn't show that the real capture is slow."}, "known_error": "A random sample, of 69 levels of 25 defects, was repeated in HSE06 in a cell about twice as large, at one k-point. In gaps over 2 eV the levels moved by 0.3% of the gap on average, the relaxation energies by 1.5% of their mean and the barriers by 5% of theirs. In narrower gaps those were 1.3%, 7% and 27%, the last mostly in a few cases. Cross-sections typically moved under twofold, but at worst by over 10⁵ (in Ge). By the later, fuller set of those repeats, about one in nine distances between the minima, and one in seven Huang–Rhys factors, moved by 10% or more. Searching 26 crossings in all coordinates changed their barriers by about 20% of their mean, and lowered 5 by over 0.1 eV. In a small cell, VASP's HSE06 repeated 172 sums of the two relaxation energies to 0.3% of their mean in the wider gaps, and to 0.5% in the narrower. In one more it ended in another electronic state, and was 55% higher. A barrier that rests on an extended curve is rough. Searching 61 defects again, with three times the random moves, found a lower state at 7 of their 183 stable charges (4%).", "definitions": "Q is the mass-weighted distance along the straight line from the higher charge's minimum (x = 0) to the lower's (x = 1). A charge's relaxation energy is its energy at the other's structure above its own minimum. Its phonon energy is from the cell's curvature along Q about that minimum, and its Huang–Rhys factor counts the phonons in its relaxation. A barrier on the curves is the least classical energy at which the two states meet, with the carrier at its band's edge. Tunnelling or a crossing off the line can make a real activation energy far lower, and a repulsive centre's field adds to it. Marcus's is (released − λ)²/4λ, for the mean relaxation energy λ, where the two are within twofold. A capture is inverted if it releases more than the final charge's relaxation energy. Light's energies are vertical ones, between the level and that band's edge. They're given where they lie in the gap and both charges keep the carrier on the defect, and don't show that it glows. A width is at half height, for a Gaussian. It takes one vibration along the line for all those in the cell, and so is narrower than they would give wherever soft and stiff ones both take part. A cross-section is for direct capture by many phonons alone, into one final structure, and is the coefficient over √(3kT/m), with the density-of-states mass. It leaves out capture through excited or hydrogen-like states, other vibrations, Auger capture and light, so a real one can be far larger. The carrier is taken to be in its band, though many oxides trap holes by themselves. A host's atom between the sites, with an empty site beside it, has sometimes just swung aside by about 1 Å, with its bonds whole. A small v is a vacancy.", "notes_with_values_in_HSE06_unless_they_name_another_method": ["Some of these results are doubtful; see the notes after them."], "band_gap_eV": {"HSE06": 3.21, "DD-r²SCAN": 3.69, "HISS": 4.06, "r²SCAN": 2.36}, "level_above_valence_band_eV": {"HSE06": 2.59, "DD-r²SCAN": 2.92, "HISS": 2.71, "r²SCAN": 2.26}, "distance_between_the_minima_u½Å": {"HSE06": 1.2, "DD-r²SCAN": 1.21, "HISS": 1.12, "r²SCAN": 1.29}, "longest_move_of_an_atom_Å": {"HSE06": 0.1, "DD-r²SCAN": 0.1, "HISS": 0.09, "r²SCAN": 0.11}, "part_of_each_relaxation_energy_from_ions_beyond_the_cell_eV": 0.14, "states": [{"charge": 0, "net_spin_μB": 5, "structure_in_HSE06": "One P lies on a 4-fold site of N, with 3 Ga at 2.22 Å and 1 Fe at 2.25 Å. One Fe lies 0.39 Å from a 4-fold site of Ga, with 3 N at 1.95 Å and 1 P at 2.25 Å. Those two atoms are 2.25 Å apart.", "relaxation_energy_eV": {"HSE06": 0.46, "DD-r²SCAN": 0.47, "HISS": 0.5, "r²SCAN": 0.41}, "phonon_energy_meV": {"HSE06": 44, "DD-r²SCAN": 45, "HISS": 50, "r²SCAN": 38}, "Huang_Rhys_factor": {"HSE06": 8.7, "DD-r²SCAN": 8.9, "HISS": 8.7, "r²SCAN": 8.7}}, {"charge": -1, "net_spin_μB": 4, "structure_in_HSE06": "One P lies on a 4-fold site of N, with 3 Ga at 2.20 Å and 1 Fe at 2.25 Å. One Fe lies 0.45 Å from a 4-fold site of Ga, with 3 N at 1.99 to 2.07 Å and 1 P at 2.25 Å. Those two atoms are 2.25 Å apart.", "relaxation_energy_eV": {"HSE06": 0.45, "DD-r²SCAN": 0.46, "HISS": 0.49, "r²SCAN": 0.4}, "phonon_energy_meV": {"HSE06": 41, "DD-r²SCAN": 42, "HISS": 47, "r²SCAN": 35}, "Huang_Rhys_factor": {"HSE06": 8.9, "DD-r²SCAN": 9.1, "HISS": 9.0, "r²SCAN": 8.7}}], "electron_capture": {"reaction": "Fe_Ga–P_N(0) + e⁻ → Fe_Ga–P_N(-1)", "centre": "neutral", "energy_released_eV": {"HSE06": 0.63, "DD-r²SCAN": 0.77, "HISS": 1.35, "r²SCAN": 0.1}, "barrier_rests_on_an_extended_curve_in": "HSE06, DD-r²SCAN and HISS", "barrier_on_the_curves_eV": {"HSE06": 0.02, "DD-r²SCAN": 0.06, "r²SCAN": 0.06}, "Marcus's_barrier_eV": {"HSE06": 0.02, "DD-r²SCAN": 0.05, "HISS": 0.36, "r²SCAN": 0.06}, "emitted_light_eV": {"HSE06": 0.18, "DD-r²SCAN": 0.31, "HISS": 0.86}, "its_width_at_0_K_eV": {"HISS": 0.4}, "absorbed_light_that_frees_the_carrier_eV": {"HSE06": 1.09, "DD-r²SCAN": 1.25, "HISS": 1.85, "r²SCAN": 0.52}, "direct_multiphonon_cross_section_at_300_K_cm²": {"HSE06": 3.1e-17, "DD-r²SCAN": 1.4e-17, "HISS": 3.6e-20, "r²SCAN": 5.2e-18}, "its_range_among_the_hybrids_in_decades": 2.9, "in_HSE06": {"coupling_eV_per_u½Å": 0.0045, "coupling_taken_at": "Fe_Ga–P_N(-1)", "Sommerfeld_factor_at_300_K": 1.0, "coefficient_at_300_K_cm³_per_s": 8.2e-10, "cross_section_cm²": {"150 K": 4.1e-17, "450 K": 2.7e-17}, "its_activation_energy_near_300_K_eV": -0.01}}, "hole_capture": {"reaction": "Fe_Ga–P_N(-1) + h⁺ → Fe_Ga–P_N(0)", "centre": "attractive", "energy_released_eV": {"HSE06": 2.59, "DD-r²SCAN": 2.92, "HISS": 2.71, "r²SCAN": 2.26}, "barrier_on_the_curves_eV": {"HSE06": "over 2.5", "DD-r²SCAN": "over 2.5", "HISS": "over 2.5"}, "Marcus's_barrier_eV": {"HSE06": "over 2.5", "DD-r²SCAN": "over 2.5", "HISS": 2.46, "r²SCAN": 2.13}, "emitted_light_eV": {"HSE06": 2.13, "DD-r²SCAN": 2.44, "HISS": 2.2, "r²SCAN": 1.85}, "its_width_at_0_K_eV": {"HSE06": 0.38, "DD-r²SCAN": 0.39, "HISS": 0.41, "r²SCAN": 0.36}, "absorbed_light_that_frees_the_carrier_eV": {"HSE06": 3.03, "DD-r²SCAN": 3.38, "HISS": 3.2}, "doubts_on_the_cross_section": "In HSE06 the capture releases over three times its relaxation energy, where one vibration gives far too little, and other routes usually take over. The coupling is that of one of several orbitals of nearly the same energy, so the carrier's own may differ. An attractive centre often captures much faster through its hydrogen-like states.", "direct_multiphonon_cross_section_at_300_K_cm²": {"HSE06": "under 1e-24", "DD-r²SCAN": "under 1e-24", "HISS": "under 1e-24", "r²SCAN": "under 1e-24"}, "in_HSE06": {"coupling_eV_per_u½Å": 0.022, "coupling_taken_at": "Fe_Ga–P_N(0)", "Sommerfeld_factor_at_300_K": 12.0}}, "agreement_between_methods": {"the_level_lies": {"in the gap's upper half": "HSE06, DD-r²SCAN, HISS and r²SCAN"}, "the_lower_barrier_on_the_curves_is": {"the electron's": "HSE06, DD-r²SCAN, HISS and r²SCAN"}, "the_electron's_capture_is": {"inverted": "HSE06, DD-r²SCAN and HISS", "not inverted": "r²SCAN"}, "the_hole's_capture_is": {"inverted": "HSE06, DD-r²SCAN, HISS and r²SCAN"}, "range_of_λ_among_the_hybrids_as_percent_of_its_mean": 10}, "atoms_in_HSE06": {"orbital_that_takes_the_carrier": "By Löwdin's projections at x = 0.5 and one k-point, which can make like atoms differ, it has 87% on Fe1 (mostly d), and 0% on the half of the atoms that is furthest from the defect.", "bonds_and_near_distances_that_change_most_Å_from_0_to_-1": ["N2–Fe1 1.949 → 2.074", "Ga4–N2 1.939 → 1.896", "N3–Fe1 1.948 → 1.988", "Ga6–N2 1.938 → 1.900", "N1–Fe1 1.948 → 1.986", "N2–Ga5 1.938 → 1.900"], "columns": "atom | place at x = 0, in Å from the defect's middle | move to x = 1, in Å | moments at x = 0 and 1, in μB | Bader charges likewise", "nearest_atoms": ["P1 | 0.00 0.00 1.12 | 0.00 0.00 -0.05 | 0.18 0.07 | -1.09 -1.12", "Fe1 | 0.00 0.00 -1.12 | -0.07 0.04 -0.05 | 3.92 3.43 | 1.44 1.13", "N1 | -1.66 -0.96 -1.45 | -0.07 -0.05 -0.02 | 0.15 0.08 | -1.67 -1.70", "N2 | 1.67 -0.96 -1.45 | 0.04 -0.02 -0.02 | 0.16 0.05 | -1.67 -1.69", "N3 | 0.00 1.92 -1.45 | 0.01 0.08 -0.02 | 0.15 0.08 | -1.67 -1.70", "Ga1 | -1.79 -1.03 1.93 | 0.03 0.02 -0.01 | 0.03 0.01 | 1.52 1.49", "Ga2 | 0.00 2.06 1.93 | 0.00 -0.04 -0.01 | 0.03 0.01 | 1.52 1.49", "Ga3 | 1.79 -1.03 1.93 | -0.03 0.02 -0.01 | 0.03 0.01 | 1.52 1.48", "Ga4 | 1.63 -0.94 -3.38 | 0.00 0.00 0.03 | 0.02 0.01 | 1.68 1.68", "Ga5 | 1.60 -2.76 -0.73 | 0.00 0.03 0.00 | 0.02 0.01 | 1.70 1.69", "Ga6 | 3.19 -0.01 -0.73 | -0.02 -0.01 0.00 | 0.02 0.01 | 1.69 1.69"]}, "curves_in_HSE06": {"columns": "x | Q in u½Å | the cell's energy in eV above its own minimum, of Fe_Ga–P_N(0) | of Fe_Ga–P_N(-1). Brackets mark a point that the curve leaves out, as one charge's electrons are changing their state there or before it, and a dash one that wasn't obtained.", "points": ["-2.58 | -3.08 | 2.621 | –", "-1.94 | -2.32 | 1.418 | –", "-1.30 | -1.56 | 0.616 | –", "-0.66 | -0.78 | 0.149 | (0.764)", "0.00 | 0.00 | 0.000 | 0.302", "0.25 | 0.30 | 0.021 | 0.169", "0.50 | 0.60 | 0.081 | 0.075", "0.75 | 0.90 | 0.180 | 0.018", "1.00 | 1.20 | 0.315 | 0.000", "1.69 | 2.02 | 0.863 | 0.135", "2.46 | 2.94 | 1.758 | 0.590", "3.26 | 3.90 | 2.985 | 1.388", "4.14 | 4.95 | 4.598 | 2.586"]}, "host_crystal": {"primitive_cell_Å": ["3.1839 0.0000 0.0000", "-1.5920 2.7574 0.0000", "0.0000 0.0000 5.1846"], "supercell_matrix": [[3, -1, 1], [-2, -3, 2], [1, -2, -2]], "nearest_image_Å": 12.6, "means_over_directions_in_r²SCAN": {"optical_permittivity": 5.43, "static_permittivity": 9.95, "mean_longitudinal_optical_phonon_meV": 91}, "masses_of_one_band_and_valley_in_HSE06": {"electron": {"density_of_states": 0.2, "harmonic_mean": 0.2}, "hole": {"density_of_states": 1.4, "harmonic_mean": 0.51}}}, "notes_on_the_results": {"notes_with_values_in_HSE06_unless_they_name_another_method": ["In r²SCAN the carrier changes its orbital on the defect between the minima. The curves keep to one orbital, so barriers beyond that change are less sure."]}, "run_times": ["HSE06 relaxation and search for lower electronic states in our DFT code, 3 runs (156 atoms): 41 to 59 s each on one H100.", "HSE06 in our DFT code: both charges' relaxations, the points of both curves, and the searches for lower electronic states (156 atoms): 316 s on one H100.", "HSE06 relaxation of the perfect supercell, and band edges in the primitive cell, in our DFT code (156 atoms): 19 s on one H200.", "HSE06 electron–phonon couplings with the band edges in our DFT code (156 atoms): 185 s on one H100.", "DD-r²SCAN in our DFT code: both charges' relaxations, the points of both curves, and the searches for lower electronic states (156 atoms): 334 s on one H100.", "DD-r²SCAN relaxation of the perfect supercell, and band edges in the primitive cell, in our DFT code (156 atoms): 17 s on one H200.", "HISS in our DFT code: both charges' relaxations, the points of both curves, and the searches for lower electronic states (156 atoms): 386 s on one H100.", "HISS relaxation of the perfect supercell, and band edges in the primitive cell, in our DFT code (156 atoms): 28 s on one H200.", "r²SCAN in our DFT code: both charges' relaxations, the points of both curves, and the searches for lower electronic states (156 atoms): 1,962 s on 32 vCPUs (AMD EPYC 9755).", "r²SCAN relaxation of the perfect supercell, and band edges in the primitive cell, in our DFT code (156 atoms): 12 s on one H200."]}